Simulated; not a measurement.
{"formula": "InPO4", "space_group": "Cmcm", "property": "point defect", "of": {"defect": "S on O's site", "site": ["O", "8g", 0.239, 0.4666, 0.25]}, "method": {"name": "r²SCAN supercell at one k-point, searched from several starting structures in PBEsol, corrected for its size, and set against HSE06's band edges", "program": "VASP 6.6.1, with our DFT code for the band edges and the permittivity, and pydefect 0.10.1 for the correction", "known_error": "This sort of defect wasn't checked systematically, but donors' levels deeper than 0.1 eV were 0.4 eV from measured ones on average, and anion vacancies' 0.6 eV, and localised holes were up to 0.8 eV too deep; formation energies were 0.5 eV off for Schottky and Frenkel pairs, nearly all in halides, and a like calculation of neutral oxygen vacancies was 0.8 eV off."}, "notes": ["An electron that might trap itself beside it wasn't sought. Only the nearest neighbours are listed, so longer bonds may be left out. HSE06 often makes so wide a gap too narrow, by a few tenths of an eV or, in the widest, by over 2 eV, so levels may lie further from one edge or both than is given, and one just inside the true gap may be missed. The edges' error also passes into the formation energies of charged states, and of those with a shallow or localised carrier.", "The remaining notes are on the crystal's structure and ground state.", "The gap in r²SCAN is typically 20 to 30% too narrow, by our tests."], "caution": "Some of these results are doubtful; see the notes after them.", "structure": {"cell": {"a": 5.334, "b": 8.029, "c": 6.813}, "sites": [["In", "4a", 0, 0, 0], ["P", "4c", 0, 0.3528, 0.25], ["O", "8f", 0, 0.2537, 0.0609], ["O", "8g", 0.239, 0.4666, 0.25]], "relaxed_in": "r²SCAN", "starting_structure": "a measured one from the Crystallography Open Database"}, "values": {"host_band_gap_eV": 4.46, "stable_charges": [1, 0], "transition_levels": [{"charges": "+1/0", "above_valence_band_eV": 0.93, "below_conduction_band_eV": 3.53, "kind": "hole localised at the defect"}], "formation_energy_with_fermi_level_at_valence_band_top_eV": {"+1": 0.35, "0": 1.28}, "formation_energy_with_fermi_level_in_mid_gap_eV": 1.28, "growth_for_these_energies": {"favours_the_defect": "most", "chemical_potentials_from_elements_at_0_K_eV": {"S": 0.0, "O": -2.41}, "in_equilibrium_with": ["solid In₂S₃ from the Materials Project", "solid InP₃O₉ from the Materials Project"]}, "unpaired_electrons": {"+1": 1, "0": 0}, "capture_of_a_carrier": {"charge_before": 1, "captures": "electron", "zero_phonon_line_eV": 3.53, "relaxation_energy_eV": 1.02, "mean_phonon_energy_meV": 65, "huang_rhys_factor": 15.8, "classical_barrier_to_nonradiative_capture_eV": 1.54, "emission_peak_if_radiative_eV": 2.51, "emission_width_at_300_K_eV": 0.66}}, "ground_state": {"method": "r²SCAN", "program": "our DFT code", "energy_above_hull_meV_per_atom": 0, "magnetic_order": "none"}, "notes_on_the_results": {"notes": ["Charges from +2 to −2 were calculated, in a supercell of 96 atoms whose images lie 10.7 Å apart. There, at one mean-value k-point, away from Γ, VASP relaxed 15 defect structures with PBEsol, and then, with r²SCAN, the best at each charge that the defect held. A relaxation stops, often at its first step in the second functional, once it is predicted to gain under 4 meV more in the first or 8 meV in the second, and that gain is counted. One that runs out of steps may have up to 50 meV left. The size correction (after Kumagai and Oba) uses a static permittivity of 6.1 to 11.8 by axis. Of two sites it is on the one that is lowest at a charge of 0, by 0.15 eV in PBEsol. Its other charges were started only there, and on another site its levels may differ.", "Aligned by the mean electrostatic potential, HSE06's valence-band top lies 0.84 eV below r²SCAN's, and its conduction-band bottom 0.30 eV above r²SCAN's, whose gap is 3.32 eV with the supercell's settings. Unless it is said below, a deep level stays put while those edges move, so its depth changes by that edge's shift.", "At the level (+1/0) the hole is localised on a single S (one with 2 In and 1 P neighbours). Its energy is taken from the orbital that it empties, in the distorted cell with that orbital filled, since r²SCAN would spread it out, and moves with the valence-band top from r²SCAN to HSE06.", "At a charge of 0, it has 1 P at 2.03 Å and 2 In at 2.50 Å, where O had 1 P at 1.57 Å and 2 In at 2.22 Å, and lies 0.7 Å off the site. At a charge of +1 the defect has the localised hole. 62% of its orbital is on one S. The S's bond to P, of 2.03 Å, lengthens by 0.01 Å, and its 2 bonds to In, of 2.50 Å, lengthen by 0.06 Å. The S moves 0.20 Å relative to those neighbours.", "At a charge of +1 the defect can capture an electron from the conduction-band bottom, which frees 3.53 eV. The atoms then move, by 3.6 amu^½ Å in mass-weighted distance, and give 1.02 eV to phonons, so the emission peaks at 2.51 eV. Of that relaxation, 0.40 eV is the correction for the cell's size, mostly for the ions' polarisation beyond it. The motion and its forces are only those within the cell. By the forces that set off that motion, the phonons' mean energy is 65 meV, and so the Huang–Rhys factor is 16. That makes the band 0.61 eV wide at half its height in the cold, and 0.66 eV at 300 K. The two states' parabolas cross 1.5 eV up, which is the classical barrier to capture without light. Any error in HSE06's gap passes into these energies. Stiff modes rule the phonons' mean energy, so the Huang–Rhys factor is a lower bound. In our tests in GaN, this method's emission peaks were 0.15 to 0.9 eV too low.", "By this method a hole also traps itself in the perfect crystal, by 0.65 eV, so no more than the rest of its depth binds it to the defect.", "O₂ is taken as no richer than at 1000 K and 1 bar, and all else is at 0 K. The supercell's shape and volume were held, and the strain around this S reaches its images, so the formation energies may be too high or too low."]}, "run_times": {"this_property": ["Our DFT code, r²SCAN single point (12 atoms, 60 k-points): 4 s on 4 vCPUs (AMD EPYC).", "Our DFT code, HSE06 single point with band energies (12 atoms, 48 k-points, bands at 1 k-point): 19 s on 16 vCPUs (AMD EPYC).", "Our DFT code, r²SCAN single point with band energies (12 atoms, 180 k-points, bands at 4 k-points): 6 s on 4 vCPUs (AMD EPYC).", "Our DFT code, r²SCAN DFPT Γ-point phonons, permittivity and Born charges with their ground state (12 atoms, 60 k-points, further k-points of its own for the field's response): 15 s on 16 vCPUs (AMD EPYC).", "pydefect, finite-size charge corrections, 19 runs: 2 to 7 s each on 4 vCPUs (AMD EPYC), summing to 62 s.", "Its runs, timed or not, include those on the perfect crystal, and any on an element, but not those behind its hull of competing phases."]}}